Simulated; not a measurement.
{"formula": "Sn3VBr8", "space_group": "R-3m", "property": "magnetic ordering temperature, exchange couplings and magnons", "method": {"name": "r²SCAN+U+rVV10 (U = 1 eV on V) fit to collinear orders' energies, with a classical Monte Carlo", "program": "The DFT code and UppASD 6.0.2", "known_error": "On oxides and fluorides with a U it was mostly too low, and came within a quarter of the measured ordering temperature for 7 of 9 in our first test but only 1 of 11 in a second, where it gave 0.1 to 2 times the measured one, and it was far too high for a ferromagnetic iodide."}, "notes": ["The couplings are from the energies of collinear orders, with the relaxed crystal held. 6 runs were made, in cells of up to 24 atoms. The k-meshes have 12 to 16 points.", "The Curie–Weiss temperature is much rougher than an ordering temperature, and can have the wrong sign where couplings compete.", "With the same couplings, quantum spins S would have mean-field and Curie–Weiss temperatures (S + 1)/S times as large as these classical ones.", "With a U the couplings and magnons may still be too strong. Classical spins order too low, which can hide that in the temperature.", "The values leave out spin–orbit coupling.", "The remaining notes are on the crystal's structure and ground state.", "In our tests on five chlorides and bromides, the gap in r²SCAN with a U was up to 1.5 eV too narrow.", "r²SCAN+U+rVV10 can choose the wrong magnetic order, or give one to a crystal that really has none."], "caution": "Some of these results are doubtful; see the notes after them.", "structure": {"cell": {"a": 8.4, "c": 18.975}, "sites": [["Sn", "9d", 0.5, 0, 0.5], ["V", "3b", 0, 0, 0.5], ["Br", "6c", 0, 0, 0.2562], ["Br", "18h", 0.1505, 0.8495, 0.5825]], "relaxed_in": "r²SCAN+U+rVV10 (U = 1 eV on V)", "starting_structure": "a calculated one from the Alexandria database"}, "values": {"neel_temperature_K": null}, "ground_state": {"method": "r²SCAN+U+rVV10", "program": "dft", "energy_above_hull_meV_per_atom": 57, "magnetic_order": "antiferromagnetic"}, "notes_on_the_results": {"notes": ["The fit is too poor for any of the figures below to be given as a value. Such a misfit comes from couplings of more than two spins, from orbitals that are filled differently in different orders, or from longer couplings than could be fitted.", "They are fitted to E = −Σ J e·e over pairs of unit vectors, so a positive J favours parallel spins. There are 2 couplings, out to 8.4 Å, which take in those of longer bonds. The fit misses the energies by 0.03 meV per spin, where those energies span 0.55 meV per spin. The spins are V 3.0 μB, by the orders' net moments.", "The chief couplings in meV, each with the first atom's number of such neighbours and how their spins lie: V–V −0.06 (6 at 7.97 Å, 67% opposed), −0.08 (6 at 8.40 Å, 67% opposed).", "All of one atom's couplings add up to: V +0.27 meV. In such a sum each counts as positive where it favours this order. In the model, parallel spins lie 0.55 meV per spin above this order, with the structure held.", "Cooled in UppASD, the model ends in a spiral or canted state, under 0.01 meV per spin below this order. That gain is only 2.5% of the cooled state's energy. In that state the V–V pairs at 8.40 Å that are parallel in this order have a mean cosine of +0.42, and the V–V pairs at 8.40 Å that are opposed in this order have a mean cosine of −0.84. That is so near to this order that it counts as the same.", "In a classical Monte Carlo (UppASD) it orders at 0.35 K, against 1.1 K in mean field. In one direction the order has next to no stiffness, so the Monte Carlo's figure depends much on the shape of the sample that was simulated, and isn't given as a value. The Curie–Weiss temperature is −3.2 K for these classical spins.", "Since this order isn't stable in the model, it has no magnons.", "The remaining notes are on the crystal's structure and ground state.", "The spins lie 8.0 Å or more apart and hardly couple, so they would be paramagnetic at all but the lowest temperatures."]}, "run_times": {"this_property": ["r²SCAN+U+rVV10 single point, 6 runs (24 atoms, spin-polarised): from 8 s (16 k-points) to 22 s (15 k-points) on 16 vCPUs (Intel Xeon), summing to 78 s.", "UppASD, classical Heisenberg Monte Carlo temperature scan with the model's ground state (2 spins and 12 couplings per cell, supercells of some thousands of spins): 35 s on 16 vCPUs (AMD EPYC).", "Together these used 30 vCPU-minutes."]}}